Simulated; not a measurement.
{"formula": "La3Cu3Bi4", "space_group": "I-43d", "property": "point defect", "of": {"defect": "O on Bi's site"}, "method": {"name": "HSE06 supercell at one k-point, with the atoms held where r²SCAN+rVV10 left them after a search in PBEsol, and corrected for its size", "program": "VASP 6.6.1, with our DFT code for the band gap and the permittivities, our DFT code for the step to the valence-band top, and pydefect 0.10.1 for the correction", "known_error": "Twenty donors' levels were 0.13 eV from measured ones on average, but the eight deeper than 0.1 eV were 0.3 off and the worst 1.2. Any check of this hybrid's levels against measurement, here or in the notes, used r²SCAN's step from the supercell's highest filled level to the valence-band top. None was repeated with the hybrid's own step, which is used here. That step is calculated in our DFT code, and is taken to be the same in VASP."}, "notes": ["Charges from +1 to −3 were calculated, in a supercell of 60 atoms whose images lie 10.0 Å apart. There, at one mean-value k-point, away from Γ, VASP relaxed 21 defect structures with PBEsol, and then, with r²SCAN+rVV10, the best at each charge that the defect held. A relaxation stops, often at its first step in the second functional, once it is predicted to gain under 4 meV more in the first or 8 meV in the second, and that gain is counted. One that runs out of steps may have up to 50 meV left. The size correction (after Kumagai and Oba) uses a static permittivity of 28, from our DFT code's perturbation theory with r²SCAN. That functional gives this crystal a direct gap of only 0.49 eV, so the permittivity is a rough one, from a coarse k-mesh that avoids the points of high symmetry.", "Only the nearest neighbours are listed, so longer bonds may be left out.", "The remaining notes are on the crystal's structure and ground state.", "The ground state's band edges weren't searched for again with spin–orbit coupling, so its gap with that may be too wide. The ground state's two gaps alone don't show whether spin–orbit coupling has inverted the bands.", "With spin–orbit coupling a gap in r²SCAN+rVV10 is usually too narrow, unless the bands are inverted, so it needn't be nearer the real one than the gap without."], "caution": "Some of these results are doubtful; see the notes after them.", "values": {"host_band_gap_eV": 0.54, "stable_charges": [1, 0], "transition_levels": [{"charges": "+1/0", "above_valence_band_eV": 0.08, "below_conduction_band_eV": 0.45}]}, "structure": {"cell": {"a": 10.024}, "sites": [["La", "12a", 0.375, 0, 0.25], ["Cu", "12b", 0.875, 0, 0.25], ["Bi", "16c", 0.0805, 0.0805, 0.0805]], "relaxed_in": "r²SCAN+rVV10", "starting_structure": "a calculated one from the Materials Project"}, "ground_state": {"method": "r²SCAN+rVV10", "program": "our DFT code", "energy_above_hull_meV_per_atom": 8, "magnetic_order": "none"}, "notes_on_the_results": {"notes": ["VASP then ran HSE06 on four of the defect's structures and on the perfect cell, with the atoms held. Those are the states that were stable in r²SCAN or might become so, and the hybrid hasn't tested any other charge. The valence-band top is the perfect cell's highest level, moved by HSE06's own step from its k-point to the true top, and the gap of 0.5 eV is HSE06's by our DFT code. These values leave out spin–orbit coupling, which narrows the ground state's gap by 0.21 eV. The step from the perfect cell's highest filled level to the valence-band top is 0.19 eV, by two HSE06 runs in our DFT code on r²SCAN+rVV10's structures: the perfect supercell at its one k-point, and the crystal's own cell on a k-mesh. Having only one k-point shifts that level, usually downwards through the exact exchange, and counting the step from it cancels that error.", "As the Fermi level rises through the gap, the defect's charge goes from +1 to 0. (+1/0) lies 0.08 eV above the valence-band top and 0.45 eV below the conduction-band bottom. No negative state was found to be stable in the gap (though the crossing (0/−1) lies only 0.09 eV inside the conduction band).", "Counting from the valence-band top, the study from r²SCAN+rVV10's energies, in the same gap, has (+1/0) at 0.08 eV.", "At a charge of +1, it has 3 La at 2.37 to 2.40 Å, where Bi had 3 Cu at 2.79 Å and 6 La at 3.44 to 3.50 Å (of which 3 La are now 4.61 Å away and 3 Cu are now 3.07 to 3.15 Å away), and lies 1.3 Å off the site. At a charge of 0, with one unpaired electron and 42% of the atoms' spin on two La and one Cu, it has 1 Cu at 1.97 Å and 2 La at 2.23 Å, where Bi had 3 Cu at 2.79 Å and 6 La at 3.44 to 3.50 Å (of which 4 La are now 3.81 to 4.94 Å away and 2 Cu are now 3.54 to 3.62 Å away), and lies 1.5 Å off the site.", "Much of the conduction-band bottom lies on La, whose 4f levels r²SCAN+rVV10 misplaces, so the defect's levels are less sure than usual.", "The level (+1/0) lies so near the valence-band top that the charge +1 may not be stable.", "The remaining notes are on the crystal's structure and ground state.", "In r²SCAN+rVV10, a gap as narrow as this crystal's is often half the real one, or less."]}, "run_times": {"this_property": ["Our DFT code, r²SCAN single point, 2 runs (20 atoms): 20 s (3×3×3 k-mesh) and 39 s (5×5×5 k-mesh) on 4 vCPUs (AMD EPYC).", "Our DFT code, r²SCAN single point with band energies (20 atoms, 4×4×4 k-mesh, bands at 20 k-points): 22 s on 16 vCPUs (AMD EPYC).", "Our DFT code, r²SCAN single point with band energies, 2 runs (20 atoms): 52 s (4×4×4 k-mesh, bands at 9 k-points) and 57 s (32 k-points, bands at 4 k-points) on 4 vCPUs.", "Our DFT code, HSE06 single point with band energies (20 atoms, 3×3×3 k-mesh, bands at 1 k-point): 3.3 min on 16 vCPUs (AMD EPYC).", "Our DFT code, r²SCAN DFPT permittivity and Born charges with their ground state (20 atoms, 3×3×3 k-mesh): 76 s on one H100 GPU.", "Our DFT code, r²SCAN DFPT Γ-point phonons with their ground state (20 atoms, 3×3×3 k-mesh): 2.3 min on one H100 GPU.", "pydefect, finite-size charge corrections, 27 runs: 2 to 4 s each on 4 vCPUs (AMD EPYC), summing to 60 s.", "Our DFT code, HSE06 single point of the perfect supercell for the step to the valence-band top (60 atoms, 1 k-point): 52 s on 16 vCPUs (Intel Xeon).", "Our DFT code, HSE06 single point with band edges for the step to the valence-band top (20 atoms, 64 k-points): 50 s on 16 vCPUs (Intel Xeon).", "Its runs, timed or not, include those on the perfect crystal, and the semilocal search for the defect's structures."]}}